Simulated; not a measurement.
{"formula": "Rb3Bi2NpSe6", "space_group": "C2/m", "property": "Bader charges", "method": {"name": "r²SCAN+rVV10, with Bader's analysis of the density", "program": "our DFT code", "known_error": "In our tests on over 100 crystals, our DFT code's and VASP's mean charges of an element differed by 0.01 e in the median, and by about 0.3 e at most, in perchlorates, where our DFT code's match a calculation with all the electrons."}, "notes": ["A Bader charge is not an oxidation state: in a salt it's usually smaller, and in an alloy it also counts how the atoms share the space.", "Our own script averages the atoms' charges, and gives any maximum of the density on a bond between two like atoms of a non-metal or metalloid to those atoms.", "The values leave out spin–orbit coupling.", "The remaining notes are on the crystal's structure and ground state.", "A partly filled 5f shell has several states in r²SCAN, and a calculation can end in one that is up to 0.1 eV per atom above the lowest, with another gap and another ranking of the magnetic orders.", "The ground state's moments on neptunium are the spins alone, without the orbital moments that spin–orbit coupling brings. The real moments on neptunium, and their order, may be quite different, or they may vanish.", "r²SCAN puts the filled 5f levels of neptunium too high and the empty ones too low, so the real gap may be much wider than r²SCAN's.", "The ground state's band edges weren't searched for again with spin–orbit coupling, so its gap with that may be too wide. The ground state's two gaps alone don't show whether spin–orbit coupling has inverted the bands.", "With spin–orbit coupling a gap in r²SCAN+rVV10 is usually too narrow, unless the bands are inverted, so it needn't be nearer the real one than the gap without.", "r²SCAN+rVV10 can choose the wrong magnetic order, or give one to a crystal that really has none."], "structure": {"cell": {"a": 7.452, "b": 12.906, "c": 8.309, "beta": 107.39}, "sites": [["Rb", "2a", 0, 0, 0], ["Rb", "4g", 0, 0.3328, 0], ["Bi", "4h", 0, 0.1666, 0.5], ["Np", "2d", 0, 0.5, 0.5], ["Se", "4i", 0.2351, 0, 0.7046], ["Se", "8j", 0.2347, 0.3335, 0.7044]], "relaxed_in": "r²SCAN+rVV10", "starting_structure": "a calculated one from the Alexandria database"}, "values": {"mean_charges_e": {"Rb": 0.78, "Bi": 1.19, "Np": 1.8, "Se": -1.09}, "mean_basin_volumes_Å3": {"Rb": 28.5, "Bi": 24.2, "Np": 22.7, "Se": 37.4}}, "ground_state": {"method": "r²SCAN+rVV10", "program": "our DFT code", "energy_above_hull_meV_per_atom": 0, "magnetic_order": "antiferromagnetic"}, "run_times": {"this_property": ["Our DFT code, r²SCAN+rVV10 single point with Bader charges (24 atoms, 64 k-points, spin-polarised): 3.8 min on 16 vCPUs (Intel Xeon)."]}}